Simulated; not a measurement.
{"material": "amorphous SiO₂/largely crystalline HfO₂ with an oxide layer of W, at 3.6×10¹⁴ cations/cm²", "family": "thinner and thicker dipole layers between amorphous silica and largely crystalline hafnia", "design": {"dopant": "W", "codopant": null, "share": 50, "cations": 4}, "added_cations_1e14_per_cm2": {"W": 3.63}, "method": "Learned potentials made this structure. NEP89 quenched the two films, and PET-MAD relaxed them, and then, with every mass set to 25 u, melted the middle of the stack at 5000 K, held it at 3200 K for 4.5 ps, cooled it to 1400 K in 9 ps and then to 100 K, and relaxed it. r²SCAN at 500 eV (PAW, Γ point, dipole correction) then relaxed it for up to 12 steps, towards 0.12 eV/Å. Atoms tagged 0 stayed where the potentials put them, and those tagged 2 moved as one body. The undoped stacks' and crystalline oxides' values were calculated beforehand in the DFT code, with the same PAW files. A threshold shift is the vacuum step of a blank, which is the same stack with a layer of HfO₂, less this stack's. The blank's layer has as many cations as this one. What HSE06 adds to the blank is taken from a blank with eight. No cell was tested for whether bonds still join the silica to the hafnia.", "check_against_measurements": "At this dose the method failed its check. With La, Al and Y, mean shifts from the blank were 0.165 V off, where predicting no shift gives 0.166, though the three came out in the measured order. From the stack with no layer, which wasn't the check's zero, they were 0.05 V off. The measured values were interpolated or scaled from other doses, and the other elements and quantities are unchecked at this one. No measured shift was compared for W.", "limits": "There is no silicon channel, gate metal or fixed charge, and the layer was put at the interface by hand. The potentials have no explicit long-range electrostatics. PET-MAD's energies favour large dipoles more than r²SCAN's do, so it probably exaggerates differences between layers. The slab's free faces can set its gap. The melt's height is fixed by an assumed volume for each oxide, which the added thickness mostly repeats.", "note": "This is one small glass. Its step scatters from glass to glass by 0.6 to 1.2 V, depending on the layer, so only the mean of many is a prediction. A state's shares are as the DFT code divides it among the atoms, and another division would give other shares.", "zero_of_the_shifts": "The blank only adds HfO₂ to HfO₂, which should shift nothing, yet its vacuum step lies 0.21 ± 0.05 V from that of the stack with no layer, for an unknown cause. So the zero of these shifts is unsure by about that much, and those from the blank were mostly more negative than the measured ones. This layer's mean shift is negative from the blank and positive from the stack with no layer, so the calculation doesn't show which way it moves a threshold.", "threshold_shift_of_all_cells_V": {"mean": -0.189, "standard_error": 0.075, "cells": 126, "mean_from_the_stack_with_no_layer": 0.023}, "r2SCAN": {"vacuum_step_hafnia_less_silica_eV": -1.616, "slab_gap_eV": 3.985, "highest_filled_state_shares": {"O": 0.96, "Si": 0.0, "Hf": 0.02, "W": 0.02}, "lowest_empty_state_shares": {"O": 0.4, "Si": 0.0, "Hf": 0.11, "W": 0.49}, "threshold_shift_V": -0.09, "largest_force_left_eV_per_angstrom": 0.959, "dopants": {"W": {"effective_coordination_number": 3.93, "oxygen_bond_angstrom": 1.791, "share_of_its_oxygens_on_Si": 0.11, "share_of_its_oxygens_on_Hf": 0.61}}, "Si_O_Si_bridges": 47, "oxygens_on_one_Si": 2, "O_O_bonds": 0}, "structure_from_the_learned_potentials": {"cell_angstrom": [10.5, 10.5, 29.0], "elements": "O O O O O Si Si O Si Si Si Si O O O O O O Si O O O Si O Si Si O Si Si O O O O O O Si O O O O Si O O O O Si Si Si O O O Si Si Si O O O O O O O Si O O O Si O O Si Si O O Hf Hf O Hf Hf O Hf O O O O O Hf O O O O Hf O O Hf Hf Hf Hf Hf O Hf O O Hf Hf O O O O O O O O Hf O O Hf O Hf O O O O O Hf O O Hf O O O O O Hf O O O O Hf O Hf O O O Hf O O O O O O O O O W O O W O O W W", "tags": "1110001010101101001111000100110001011100111010110101001111011100011100002121211222111211111221211111222121112222222222212111111221222111211212221111111111111111", "positions_angstrom": [[7.437, 0.692, 9.946], [1.302, 7.896, 9.861], [9.667, 8.53, 12.792], [3.056, 2.138, 5.421], [9.836, 2.84, 7.714], [6.588, 8.017, 8.67], [9.41, 6.997, 12.315], [6.633, 6.939, 7.466], [2.812, 8.244, 9.446], [5.746, 5.693, 6.978], [5.672, 3.433, 11.429], [9.728, 3.36, 6.159], [9.424, 9.579, 10.467], [8.986, 9.591, 16.375], [7.892, 8.933, 8.516], [2.663, 0.247, 11.236], [4.562, 0.267, 6.588], [6.863, 2.815, 7.654], [6.508, 6.45, 11.533], [1.821, 2.555, 11.88], [6.652, 2.29, 12.043], [6.536, 7.307, 10.141], [1.737, 2.535, 6.255], [1.404, 1.349, 7.331], [3.181, 6.99, 6.834], [0.642, 6.418, 10.047], [0.522, 5.616, 8.663], [4.098, 9.515, 7.455], [9.441, 9.941, 12.042], [3.974, 9.22, 13.08], [2.936, 9.624, 8.606], [5.341, 8.984, 8.344], [10.031, 4.957, 6.284], [0.196, 0.451, 12.208], [1.696, 6.51, 6.433], [1.311, 1.163, 11.266], [3.788, 8.469, 10.71], [2.547, 7.022, 13.043], [3.284, 7.019, 8.468], [5.412, 4.876, 8.34], [3.952, 9.849, 11.587], [0.653, 1.517, 9.817], [6.403, 4.857, 11.265], [1.871, 3.975, 7.023], [4.285, 3.613, 12.216], [6.883, 3.196, 6.059], [1.549, 5.778, 12.724], [2.893, 3.161, 12.915], [3.531, 8.483, 6.332], [2.164, 4.495, 13.478], [0.426, 2.668, 5.299], [4.046, 7.61, 13.208], [5.512, 3.273, 8.454], [0.095, 1.511, 8.286], [9.708, 6.684, 10.734], [7.833, 6.669, 12.446], [1.555, 5.576, 11.101], [0.009, 6.114, 13.148], [6.562, 4.777, 5.93], [5.376, 0.082, 11.399], [7.975, 0.067, 12.412], [8.526, 10.176, 9.282], [9.449, 0.382, 8.189], [4.343, 6.039, 6.254], [8.344, 2.953, 5.451], [6.847, 0.779, 11.472], [5.359, 2.824, 9.963], [5.213, 6.874, 12.402], [0.892, 5.282, 7.125], [4.426, 1.811, 6.212], [4.299, 2.592, 7.635], [5.72, 2.302, 5.364], [7.344, 1.799, 23.271], [0.252, 2.771, 19.65], [2.091, 0.655, 23.69], [0.304, 8.055, 19.514], [3.843, 1.806, 23.271], [5.594, 9.507, 19.999], [8.993, 0.168, 18.229], [2.088, 5.909, 23.698], [0.34, 3.059, 21.692], [9.091, 8.348, 23.64], [5.534, 6.892, 19.875], [1.999, 1.672, 19.527], [3.838, 2.92, 19.587], [5.596, 0.655, 23.694], [0.431, 6.669, 18.029], [0.447, 4.168, 18.211], [3.915, 1.751, 17.925], [7.408, 2.879, 19.533], [9.105, 1.607, 19.798], [0.338, 5.584, 21.884], [3.839, 7.059, 23.268], [2.097, 0.197, 18.112], [9.092, 9.716, 22.162], [5.64, 5.501, 18.427], [7.232, 8.091, 19.573], [5.65, 4.204, 20.042], [9.265, 5.395, 17.84], [8.887, 6.937, 19.332], [9.089, 5.907, 23.701], [0.34, 1.802, 23.271], [5.592, 9.72, 22.165], [5.586, 1.734, 19.76], [5.591, 5.911, 23.698], [2.136, 9.419, 20.045], [7.372, 1.484, 17.966], [2.107, 4.176, 20.077], [7.343, 0.334, 21.873], [5.59, 3.097, 23.645], [9.092, 3.094, 23.654], [2.09, 9.722, 22.162], [2.088, 8.35, 23.634], [0.34, 8.31, 21.681], [7.342, 7.056, 23.27], [0.34, 0.337, 21.876], [9.09, 4.466, 22.179], [7.35, 3.056, 21.692], [5.587, 8.351, 23.64], [4.753, 3.444, 15.98], [3.842, 8.311, 21.682], [9.641, 4.049, 16.176], [2.039, 5.414, 18.384], [2.204, 6.927, 19.715], [2.146, 6.0, 16.156], [5.571, 0.431, 18.203], [2.137, 8.776, 16.216], [7.346, 8.306, 21.684], [3.84, 5.583, 21.885], [7.167, 9.437, 17.968], [3.844, 0.337, 21.878], [5.591, 4.471, 22.176], [2.093, 3.096, 23.646], [2.159, 0.987, 16.301], [9.108, 4.168, 19.986], [7.356, 4.443, 18.104], [0.339, 7.058, 23.268], [6.744, 7.089, 17.643], [3.833, 8.246, 19.621], [9.09, 0.65, 23.692], [8.967, 9.418, 19.947], [7.343, 5.583, 21.884], [2.088, 4.469, 22.175], [3.843, 3.059, 21.689], [3.861, 9.645, 18.116], [8.878, 6.709, 16.264], [3.318, 2.071, 14.041], [6.925, 8.323, 14.952], [3.885, 4.49, 18.253], [5.084, 0.703, 16.062], [2.09, 3.442, 16.215], [0.169, 2.037, 14.627], [3.83, 1.988, 15.857], [4.366, 7.36, 14.807], [10.45, 1.631, 17.632], [3.167, 7.405, 16.181], [0.365, 9.616, 18.255], [3.991, 7.018, 17.782], [7.835, 8.182, 16.38], [0.42, 2.762, 16.143]]}, "structure_after_r2SCAN": {"cell_angstrom": [10.5, 10.5, 29.0], "elements": "O O O O O Si Si O Si Si Si Si O O O O O O Si O O O Si O Si Si O Si Si O O O O O O Si O O O O Si O O O O Si Si Si O O O Si Si Si O O O O O O O Si O O O Si O O Si Si O O Hf Hf O Hf Hf O Hf O O O O O Hf O O O O Hf O O Hf Hf Hf Hf Hf O Hf O O Hf Hf O O O O O O O O Hf O O Hf O Hf O O O O O Hf O O Hf O O O O O Hf O O O O Hf O Hf O O O Hf O O O O O O O O O W O O W O O W W", "tags": "1110001010101101001111000100110001011100111010110101001111011100011100002121211222111211111221211111222121112222222222212111111221222111211212221111111111111111", "positions_angstrom": [[7.414, 0.684, 9.946], [1.288, 7.914, 9.84], [9.655, 8.552, 12.777], [3.056, 2.138, 5.421], [9.836, 2.84, 7.714], [6.588, 8.017, 8.67], [9.377, 7.023, 12.296], [6.633, 6.939, 7.466], [2.808, 8.246, 9.445], [5.746, 5.693, 6.978], [5.643, 3.425, 11.46], [9.728, 3.36, 6.159], [9.426, 9.604, 10.458], [8.475, 10.593, 16.764], [7.892, 8.933, 8.516], [2.628, 0.239, 11.259], [4.562, 0.267, 6.588], [6.863, 2.815, 7.654], [6.448, 6.483, 11.568], [1.797, 2.522, 12.025], [6.651, 2.294, 12.053], [6.503, 7.32, 10.158], [1.737, 2.535, 6.255], [1.404, 1.349, 7.331], [3.181, 6.99, 6.834], [0.622, 6.441, 10.036], [0.522, 5.616, 8.663], [4.098, 9.515, 7.455], [9.418, 9.96, 12.03], [3.961, 9.237, 13.11], [2.936, 9.624, 8.606], [5.341, 8.984, 8.344], [10.031, 4.957, 6.284], [0.141, 0.5, 12.226], [1.696, 6.51, 6.433], [1.294, 1.181, 11.297], [3.77, 8.478, 10.716], [2.487, 7.098, 13.039], [3.284, 7.019, 8.468], [5.412, 4.876, 8.34], [3.925, 9.845, 11.609], [0.654, 1.554, 9.834], [6.308, 4.888, 11.322], [1.871, 3.975, 7.023], [4.262, 3.509, 12.281], [6.883, 3.196, 6.059], [1.513, 5.841, 12.719], [2.849, 3.218, 13.025], [3.531, 8.483, 6.332], [2.153, 4.59, 13.49], [0.426, 2.668, 5.299], [3.99, 7.634, 13.303], [5.512, 3.273, 8.454], [0.095, 1.511, 8.286], [9.682, 6.706, 10.719], [7.8, 6.706, 12.447], [1.536, 5.614, 11.101], [-0.033, 6.144, 13.143], [6.562, 4.777, 5.93], [5.341, 0.095, 11.411], [7.93, 0.032, 12.4], [8.515, 10.183, 9.277], [9.449, 0.382, 8.189], [4.343, 6.039, 6.254], [8.344, 2.953, 5.451], [6.816, 0.784, 11.472], [5.367, 2.841, 9.972], [5.184, 6.94, 12.479], [0.892, 5.282, 7.125], [4.426, 1.811, 6.212], [4.299, 2.592, 7.635], [5.72, 2.302, 5.364], [6.91, 2.668, 23.725], [-0.224, 3.742, 20.082], [1.657, 1.525, 24.145], [-0.054, 8.924, 19.945], [3.409, 2.675, 23.725], [5.201, 10.384, 20.45], [8.579, 1.066, 18.704], [1.654, 6.778, 24.153], [-0.094, 3.928, 22.146], [8.657, 9.218, 24.094], [5.165, 7.782, 20.255], [1.536, 2.604, 19.98], [3.38, 3.821, 20.003], [5.161, 1.524, 24.148], [-0.048, 7.582, 18.402], [-0.154, 5.104, 18.598], [3.482, 2.57, 18.388], [6.976, 3.731, 20.019], [8.69, 2.481, 20.246], [-0.096, 6.454, 22.338], [3.404, 7.928, 23.722], [1.687, 1.099, 18.639], [8.657, 10.586, 22.616], [5.258, 6.337, 18.86], [6.924, 8.906, 20.083], [5.193, 5.1, 20.494], [8.681, 6.492, 18.12], [8.617, 7.837, 19.975], [8.654, 6.776, 24.155], [-0.094, 2.671, 23.726], [5.158, 10.589, 22.62], [5.127, 2.631, 20.245], [5.156, 6.78, 24.152], [1.711, 10.283, 20.495], [6.915, 2.276, 18.48], [1.627, 5.1, 20.466], [6.909, 1.203, 22.327], [5.156, 3.967, 24.1], [8.658, 3.963, 24.108], [1.656, 10.592, 22.616], [1.653, 9.219, 24.088], [-0.094, 9.18, 22.136], [6.907, 7.925, 23.725], [-0.094, 1.206, 22.33], [8.656, 5.335, 22.633], [6.916, 3.926, 22.146], [5.153, 9.221, 24.094], [4.118, 4.123, 16.31], [3.407, 9.18, 22.136], [9.017, 5.155, 16.533], [1.511, 6.252, 18.667], [1.883, 7.822, 19.895], [1.926, 6.826, 16.644], [5.127, 1.272, 18.738], [2.478, 9.456, 16.016], [6.911, 9.175, 22.138], [3.406, 6.453, 22.339], [6.755, 10.176, 18.444], [3.41, 1.206, 22.332], [5.157, 5.341, 22.63], [1.658, 3.966, 24.1], [1.856, 1.641, 16.746], [8.641, 5.011, 20.542], [6.925, 5.214, 18.568], [-0.095, 7.927, 23.722], [6.773, 7.728, 18.172], [3.473, 9.108, 20.05], [8.655, 1.52, 24.146], [8.542, 10.326, 20.409], [6.909, 6.452, 22.339], [1.654, 5.339, 22.629], [3.408, 3.928, 22.143], [3.406, 10.491, 18.594], [8.544, 7.782, 16.512], [3.145, 2.375, 14.374], [6.277, 9.224, 15.547], [3.457, 5.415, 18.67], [4.797, 1.425, 16.574], [1.396, 4.204, 16.522], [-0.617, 2.893, 15.144], [3.445, 2.536, 16.214], [4.224, 7.359, 14.911], [9.979, 2.553, 18.057], [3.209, 7.962, 16.314], [-0.065, 10.5, 18.683], [4.089, 7.976, 17.91], [7.406, 9.145, 16.814], [-0.306, 3.753, 16.568]]}, "run_times": ["melt and quench of 2 cells with the learned potential PET-MAD, 64 runs (160 atoms): 2,167 to 4,503 s each on 4 vCPUs (AMD EPYC, Intel Xeon).", "r²SCAN relaxation, 128 runs (160 atoms): 120 to 863 s each on 16 vCPUs (AMD EPYC, Intel Xeon).", "HSE06 single point, 4 runs (160 atoms): 440 to 1,287 s each on 16 vCPUs (AMD EPYC, Intel Xeon)."]}